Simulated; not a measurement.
{"what": "Modifying a surface, as before an etch: added HF, on fluorinated anatase TiO₂(001), with 4.7 terminal F per nm²", "coverage": "4 HF molecules in the cell, which is 3.1 per nm², or 4/9 for each (1×1) cell of the unreconstructed face", "series": "The coverage changes, through 1, 2, 4, 6 and 8 in the cell.", "method": "Plane-wave PAW DFT in our DFT code, with a smooth cutoff centred on 570 eV, a Γ-centred 2×2 mesh, a dipole correction, and Gaussian smearing of 0.02 eV, extrapolated to zero. Slabs and gases were relaxed in r²SCAN+rVV10. RPBE, rev-vdW-DF2 and HSE06 are single points on the r²SCAN+rVV10 structures and lattice, and of those only rev-vdW-DF2 has dispersion. The cell keeps the untreated lattice, so a modified layer can be strained. Energies have no zero-point, thermal or spin–orbit terms, and none is a barrier. Each slab's energy had a search for lower electronic states, spin-polarised ones included (a lighter one in HSE06). Each gas is the lowest of a few shapes, in each functional's own lowest spin, which needn't be the measured ground state.", "starting_surface": "Ti₃₆F₁₂O₆₆, over 128.3 Å². The slab was cut from the bulk crystal, with 4 trilayers, of which the lowest 2 are held. In every third row of its Ti–O–Ti bridges each O was exchanged for two F, at places that were sought with the learned potential PET-MAD and ranked in r²SCAN+rVV10. Its back has the same ending, which is held too. The spacing of the opened rows is this cell's, and the slab leaves out the real clean face's reconstruction.", "search": "Basin hopping with short anneals, on the learned potentials PET-MAD-XS and PET-MAD-S (1.6), which have no spin, tried 6,594 structures, with the added atoms on the surface, in its bonds and beneath it. From the lowest, 400 more were tried on another learned potential. The surface's own atoms could move, but none was added or lost. A structure didn't count if a molecule had come off (but for a hydride that hydrogen bonds hold), if two like added atoms had bonded, if one lay among the held atoms, or if it stood over 6 Å above the starting top. DFT calculated 20 of them and relaxed 14, with PET-MAD-S choosing the optimiser's steps. The lowest in this cell needn't be the real surface's form, nor one that it can reach.", "known_errors": "This surface's values haven't been checked against measurements. On elemental metals, r²SCAN+rVV10 overbound 14 measured adatoms by a mean 12% of their bonds (0.41 eV), and RPBE erred by 5%. Against nine measured enthalpies of reactions among main-group gases, the bare electronic energies were off by a mean 2% (0.16 eV) in r²SCAN+rVV10, 8% in RPBE, 5% in rev-vdW-DF2 and 2% in HSE06. Against four of tungsten's fluorides, which also lack spin–orbit coupling, r²SCAN+rVV10 overbound by a mean 7% (0.9 eV). Removal energies haven't been checked against measurements, and aren't etch rates. They can jump by several eV between coverages, with how well the hole heals. Of about 1,600 whose remaining atoms another calculation also reached, a fifth were over 10% lower with the rest in its lowest known form. RPBE's removal energies can be far below the others'. In one test each on Si, TiN and HfO₂, relaxing the slabs in RPBE at its own volume raised them by 1, 5 and 19% (up to 0.65 eV), which closed under a fifth of that difference. A second search, twice as hard and from another seed, ended over 0.05 eV a cell above or below the first in 3 of 78 plain overlayers, and in 33 of 76 rebuilt layers. Those 33 differed by a median 3% of the mean reaction energy (0.04 eV), and four by over 10%. On the same structures and one k-point, VASP differed from our DFT code by a mean 0.7% in both 173 reaction energies (0.01 eV) and 100 removal energies (0.03 eV). Lower structures can still have been missed. A rebuilt layer's shift of levels depends on the structure that its search ended in, which all the methods share. In 76 such layers a second search moved it by a mean 22% (0.24 eV) in r²SCAN+rVV10, and by up to 2 eV, with a change of sign. It moved 78 plain overlayers' shifts by a mean 4%, and seven of those by 0.05 to 0.5 eV.", "lowest_structure_in_r²SCAN+rVV10": "Back bonds broken in the cell: 3. Added atoms that lie beneath a neighbour, other than H on N, O or a halogen: 0. Still whole: 0 of the 4 HF. New bonds among the surface's own atoms: 1 Ti–O. Formed, and still on the surface: 2 H₂O (2 bonded to an atom of the surface).", "reaction_energies_eV (negative is downhill)": [{"reaction": "HF(g) → HF(surface, split or whole)", "mean_from_the_starting_surface": {"r²SCAN+rVV10": -1.35, "RPBE": -0.59, "rev-vdW-DF2": -1.11, "HSE06": -1.0}, "methods_on_its_sign": "they agree", "mean_from_2_to_4_in_the_cell": {"r²SCAN+rVV10": -1.35, "RPBE": -0.56, "rev-vdW-DF2": -1.1, "HSE06": -0.99}}], "taking_off_an_atom": {"about": "The energy to take one atom of the surface into the gas, alone or with ligands from within 5 Å. PET-MAD-S ranked up to 12 unlike atoms that have enough within that reach, mostly with only their own and the nearest others, and DFT relaxed what the easiest of those left behind. That had no further search, so each value is an upper bound on its reaction's energy in this cell. A lone atom was taken from a modified site. Bonds and moves are net changes, since a like atom can drop into the hole. Only these products were tried.", "from_this_surface": [{"leaves_as": "TiF₄(g)", "its_unpaired_electrons_in_r²SCAN+rVV10": 0, "energy_eV": {"r²SCAN+rVV10": 3.47, "RPBE": 1.0, "rev-vdW-DF2": 2.66, "HSE06": 2.49}, "methods_on_the_sign": "they agree", "bonds_cut": {"Ti–F": 4, "Ti–O": 4}, "net_bonds_gained_by_the_rest": {"Ti–O": 1}, "its_ligands": "It had 2 of its 4 ligands, and took 2 from other atoms.", "atoms_tried": 9, "largest_move_of_the_rest_Å": 2.24}, {"leaves_as": "H₂O(g)", "its_unpaired_electrons_in_r²SCAN+rVV10": 0, "energy_eV": {"r²SCAN+rVV10": 1.23, "RPBE": 0.5, "rev-vdW-DF2": 1.03, "HSE06": 0.97}, "methods_on_the_sign": "they agree", "bonds_cut": {"Ti–O": 1}, "its_ligands": "It had 2 of its 2 ligands already.", "atoms_tried": 10, "largest_move_of_the_rest_Å": 0.38}]}, "the_modified_layer": {"about": "All in r²SCAN+rVV10, as means over each group. For the surface's own atoms, two numbers are the values before and after the modification. Bonds are judged by distance. A back bond joins two of the starting surface's atoms, other than H and terminal groups, and counts as broken once it's 25% longer or another atom has gone into it. ICOHP (more negative for a stronger covalent bond, and not a bond energy) and the bond order ICOBI come from our DFT code's own, still provisional projection, and compare only between bonds of the same elements. Bader's charges are left out where their basins are in doubt. Löwdin's depend on the projection, and show only trends. The starting surface already has atoms like the added ones, so which count as added, here and in the structure, goes only by matching their places, and differs from the net change. That also counts any contact that has only slipped across our limit for a bond, with hardly a move.", "added_atoms": [{"atoms": "3 F, bonded to 2 Ti", "height_over_those_Å": 0.1, "Bader_charge_e": -0.72, "Löwdin_charge_e": -0.47, "F–Ti": {"length_Å": 1.963, "range_Å": [1.87, 2.06], "ICOHP_eV": -3.43, "ICOBI": 0.4}}, {"atoms": "1 F, bonded to 1 Ti", "height_over_those_Å": 1.75, "Bader_charge_e": -0.68, "Löwdin_charge_e": -0.46, "F–Ti": {"length_Å": 1.828, "ICOHP_eV": -5.24, "ICOBI": 0.73}}, {"atoms": "4 H, bonded to 1 O", "height_over_those_Å": 0.2, "Bader_charge_e": 0.64, "Löwdin_charge_e": 0.44, "H–O": {"length_Å": 0.975, "ICOHP_eV": -9.15, "ICOBI": 0.75}}], "net_change_in_the_count_of_F_atoms, by_their_bonds_to_atoms_other_than_H": {"F with 2": 4}, "lowest_and_highest_added_atom_over_the_starting_top_Å": [-1.58, 0.92], "mean_distance_to_the_nearest_like_added_atom_Å": {"F": 3.15, "H": 1.55}, "the_surface's_atoms": [{"atoms": "2 O, bonded to 2 H of the added atoms", "rise_Å": 1.28, "Bader_charge_e": [-1.08, -1.21], "change_of_Löwdin_charge_e": -0.03, "back_bonds_an_atom": {"before": 2.0, "kept": 0.5, "broken": 1.5, "new": {"Ti": 0.5}}, "kept_back_bonds": {"to": "Ti", "length_Å": [1.825, 2.17], "ICOHP_eV": [-5.91, -2.53], "ICOBI": [0.906, 0.335]}}, {"atoms": "3 Ti, bonded to 1 F of the added atoms", "rise_Å": -0.04, "Bader_charge_e": [2.34, 2.4], "change_of_Löwdin_charge_e": 0.03, "back_bonds_an_atom": {"before": 4.3, "kept": 4.0, "broken": 0.3, "new": {"O": 0.3}}, "kept_back_bonds": {"to": "O", "length_Å": [1.92, 1.934], "ICOHP_eV": [-4.53, -4.51], "ICOBI": [0.678, 0.684]}}, {"atoms": "2 Ti, bonded to 2 F of the added atoms", "rise_Å": 0.06, "Bader_charge_e": [2.34, 2.43], "change_of_Löwdin_charge_e": 0.07, "back_bonds_an_atom": {"before": 4.5, "kept": 3.5, "broken": 1.0}, "kept_back_bonds": {"to": "O", "length_Å": [1.928, 1.946], "ICOHP_eV": [-4.36, -4.25], "ICOBI": [0.641, 0.635]}}], "broken_back_bonds_in_the_cell": 3}, "levels_eV": {"about": "The edges are the highest filled and lowest empty levels on the mesh, from the vacuum over the top face. The whole slab's are often states of its untreated back, so the upper half's take only levels with a third or more of their weight above about the starting slab's middle, and can jump by 1 eV or more as a level crosses that share. They are a thin slab's, which may be surface states, and aren't the bulk's ionisation energy or electron affinity.", "edges": {"r²SCAN+rVV10": {"before": {"whole_slab": [-8.92, -6.04], "upper_half": [-8.92, -6.04]}, "after": {"whole_slab": [-8.15, -5.43], "upper_half": [-8.15, -5.43]}}, "HSE06": {"before": {"whole_slab": [-9.75, -5.72], "upper_half": [-9.75, -5.72]}, "after": {"whole_slab": [-8.95, -5.09], "upper_half": [-8.95, -5.09]}}}, "rise_of_the_vacuum_level_over_the_held_atoms'_potential": {"r²SCAN+rVV10": -0.62, "RPBE": -0.57, "rev-vdW-DF2": -0.59, "HSE06": -0.65}}, "other_structures": {"others_that_r²SCAN+rVV10_relaxed_to_within_0.01_to_0.2_eV_a_cell": 3, "some_with_other_sites_or_bonds (which needn't be the next lowest)": [{"r²SCAN+rVV10_energy_above_this_one_eV_a_cell": 1.21, "added_atoms": "3 F bonded to 2 Ti; 3 H bonded to 1 O; 1 F bonded to 1 Ti; 1 H bonded to 1 F. Broken bonds of the surface's own: 0."}]}, "structure": {"about": "Relaxed in r²SCAN+rVV10, in Cartesian Å, and without its 57 deepest atoms.", "cell": [[11.325, 0.0, 0.0], [0.0, 11.325, 0.0], [0.0, 0.0, 30.0]], "added": ["H 4.43 0.99 13.04", "H 5.38 2.16 12.71", "H 5.23 5.95 12.68", "H 4.19 7.11 12.62", "F 7.15 2.10 12.44", "F 3.81 3.79 11.02", "F 7.61 3.77 10.59", "F 7.60 7.50 10.53"], "others": ["O 4.44 1.88 12.65", "O 4.30 6.15 12.47", "F 7.48 9.18 12.44", "F 3.88 8.97 12.37", "F 7.15 5.67 12.37", "F 0.04 6.23 12.14", "F 11.32 8.82 12.13", "O 11.28 3.57 11.24", "O 0.03 0.18 11.20", "O 3.76 0.02 10.93", "O 7.49 11.32 10.83", "Ti 7.54 9.53 10.71", "Ti 11.31 5.25 10.69", "Ti 7.52 1.75 10.68", "Ti 11.31 9.79 10.67", "Ti 3.76 9.55 10.65", "Ti 7.56 5.64 10.61", "Ti 3.79 1.77 10.58", "Ti 11.31 1.87 10.50", "Ti 3.75 5.62 10.46", "F 3.63 7.48 10.40", "O 1.89 5.49 10.25", "O 1.87 9.47 10.25", "O 9.44 9.48 10.25", "O 9.44 5.60 10.25", "O 1.92 1.97 10.23", "O 5.65 9.36 10.23", "O 9.40 1.87 10.22", "O 5.66 1.97 10.18", "O 5.67 5.59 10.15", "O 0.00 5.55 8.70", "O 11.32 9.45 8.70", "O 3.78 1.84 8.65", "O 0.00 1.86 8.64", "O 3.76 9.45 8.64", "O 7.55 9.39 8.61", "O 3.76 5.54 8.61", "O 7.54 1.84 8.60", "O 7.57 5.64 8.58", "Ti 1.88 9.38 8.27", "Ti 9.41 9.38 8.27", "Ti 5.67 9.38 8.27", "Ti 9.37 1.86 8.23", "Ti 1.92 1.86 8.23", "Ti 5.70 1.86 8.23", "Ti 9.45 5.63 8.23", "Ti 1.83 5.62 8.22", "Ti 5.73 5.62 8.20", "O 1.87 11.30 7.87", "O 5.66 11.29 7.86", "O 9.45 11.29 7.86", "O 1.86 7.49 7.84", "O 9.50 7.50 7.83", "O 5.62 7.49 7.82", "O 9.45 3.74 7.81", "O 1.87 3.74 7.80", "O 5.67 3.74 7.80"]}, "run_times": ["r²SCAN+rVV10 relaxation of the starting surface in our DFT code, with other functionals' single points (114 atoms): 867 s on 16 vCPUs (AMD EPYC).", "r²SCAN+rVV10 relaxations of a gas in our DFT code, with other functionals' single points, 3 runs (2 to 5 atoms): 167 to 1,851 s each on 8 vCPUs (AMD EPYC).", "relaxations with the treatment undone, on the learned potential PET-MAD-S (1.6): 83 s on 16 vCPUs (Intel Xeon).", "HSE06 single points in our DFT code, from r²SCAN+rVV10's states (114 atoms): 2,371 s on 32 vCPUs (Intel Xeon).", "basin hopping on the learned potentials PET-MAD-XS and PET-MAD-S (1.6), 2 runs (122 atoms): 2,089 to 2,687 s each on 16 vCPUs (AMD EPYC).", "random changes to structures, with no calculation, 2 runs: 8 to 13 s each on 4 vCPUs (AMD EPYC, Intel Xeon).", "relaxations with a learned potential, and not DFT, 2 runs (122 atoms): 39 to 56 s each on one shared H100.", "r²SCAN+rVV10 relaxations of a coverage's candidates in our DFT code, with other functionals' single points (122 atoms): 3,162 s on 16 vCPUs (AMD EPYC).", "r²SCAN+rVV10 relaxations of the surfaces that products leave behind, in our DFT code, with other functionals' single points (117 atoms): 2,292 s on 16 vCPUs (Intel Xeon).", "HSE06 single points in our DFT code, from r²SCAN+rVV10's states (119 atoms): 154 s on one H100."]}